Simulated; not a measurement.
{"material": "amorphous SiO₂/largely crystalline HfO₂ with an oxide layer of 50% Nd and 50% P", "family": "dipole layers between amorphous silica and largely crystalline hafnia", "design": {"dopant": "Nd", "codopant": "P", "share": 50}, "added_cations_1e14_per_cm2": {"Nd": 3.63, "P": 3.63}, "method": "Learned potentials made this structure. NEP89 quenched the two films, and PET-MAD relaxed them, and then, with every mass set to 25 u, melted the middle of the stack at 5000 K, held it at 3200 K for 4.5 ps, cooled it to 1400 K in 9 ps and then to 100 K, and relaxed it. r²SCAN in our DFT code at 500 eV (PAW, Γ point, dipole correction) then relaxed it for up to 12 steps, towards 0.12 eV/Å. Atoms tagged 0 stayed where the potentials put them, and those tagged 2 moved as one body. The undoped stacks' and crystalline oxides' values were calculated beforehand in our DFT code, with the same PAW files. A threshold shift is the vacuum step of a blank, which is the same stack with a layer of HfO₂, less this stack's. The learned potential is poor for open 4f shells, so it melted La in place of Nd, and only the DFT relaxation tells the two apart. There Nd is trivalent, with its 4f electrons held in the core, so their levels are left out of the gap. In trials with P alone, no chain of bonds joined the silica to the hafnia in 3 of 16 cells. The shift of such a cell is that of two separate faces with the oxide between them, and not of a bonded gate stack.", "check_against_measurements": "This method missed its check: for six elements, differences between mean shifts were 0.32 V off, where 0.25 was allowed and predicting no change gives 0.44. That supports a large change's direction, and not its size. The other quantities are unchecked. No measured shift was compared for Nd. No measured shift was compared for P.", "limits": "There is no silicon channel, gate metal or fixed charge, and the layer was put at the interface by hand. The potentials have no explicit long-range electrostatics. PET-MAD's energies favour large dipoles more than r²SCAN's do, so it probably exaggerates differences between layers. The slab's free faces can set its gap. The melt's height is fixed by an assumed volume for each oxide, which the added thickness mostly repeats.", "note": "This is one small glass. Its step scatters from glass to glass by 0.6 to 1.2 V, depending on the layer, so only the mean of many is a prediction. A state's shares are as our DFT code divides it among the atoms, and another division would give other shares.", "caution": "Some of these results are doubtful; see the notes after them.", "zero_of_the_shifts": "The blank only adds HfO₂ to HfO₂, which should shift nothing, yet its vacuum step lies 0.26 ± 0.05 V from that of the stack with no layer, for an unknown cause. So the zero of these shifts is unsure by about that much, and those from the blank were mostly more negative than the measured ones.", "threshold_shift_of_all_cells_V": {"mean": -0.519, "standard_error": 0.081, "cells": 128, "mean_from_the_stack_with_no_layer": -0.254}, "r2SCAN": {"vacuum_step_hafnia_less_silica_eV": -1.391, "slab_gap_eV": 3.993, "highest_filled_state_shares": {"O": 0.95, "Si": 0.04, "Hf": 0.0, "P": 0.0, "Nd": 0.01}, "lowest_empty_state_shares": {"O": 0.4, "Si": 0.0, "Hf": 0.6, "P": 0.0, "Nd": 0.0}, "threshold_shift_V": -0.235, "largest_force_left_eV_per_angstrom": 0.116, "dopants": {"Nd": {"effective_coordination_number": 5.93, "oxygen_bond_angstrom": 2.415, "share_of_its_oxygens_on_Si": 0.46, "share_of_its_oxygens_on_Hf": 0.46}, "P": {"effective_coordination_number": 3.97, "oxygen_bond_angstrom": 1.534, "share_of_its_oxygens_on_Si": 0.06, "share_of_its_oxygens_on_Hf": 0.69}}, "Si_O_Si_bridges": 43, "oxygens_on_one_Si": 10, "O_O_bonds": 0}, "structure_from_the_learned_potentials": {"cell_angstrom": [10.5, 10.5, 30.0], "elements": "O O O Si O Si Si Si O O O O O O Si O Si Si O O O O O O Si O Si O O Si Si Si O Si O O O Si Si O O O O O O O O Si O O O Si O Si O O O O O O Si O Si O Si O Si O Si O Si O O O O O O O Hf O O O O O O Hf Hf Hf O Hf O Hf O O Hf O O O O O O O O O O Hf O O Hf O O O O Hf O Hf Hf O O O O Hf O Hf O O Hf O O O Hf Hf O O Hf Hf Hf Hf O Hf Hf O O Hf O O O P O P O O O Nd Nd Nd O O O P P O O O Nd O O O", "tags": "101000111111111001111000110001010101111100111011101011100000001001110000112112112122122211111222121211211222112211112222212112211111212222212221111111111111111111111111", "positions_angstrom": [[4.352, 1.365, 12.885], [4.009, 0.845, 5.814], [9.334, 10.359, 14.904], [4.506, 9.771, 5.928], [3.148, 3.468, 6.281], [2.521, 4.906, 6.877], [3.969, 3.615, 8.999], [8.839, 2.976, 9.283], [0.303, 9.079, 12.461], [1.1, 7.731, 9.98], [3.437, 3.973, 12.569], [1.44, 8.331, 14.768], [1.825, 5.272, 10.856], [9.07, 7.038, 12.181], [9.972, 2.942, 12.049], [4.399, 2.02, 8.174], [7.486, 9.611, 6.12], [6.425, 3.993, 10.883], [7.844, 4.428, 17.327], [5.935, 3.39, 12.312], [9.915, 2.706, 10.446], [7.993, 0.663, 5.978], [10.472, 0.589, 6.363], [8.596, 8.468, 5.706], [8.551, 0.431, 13.581], [7.21, 5.365, 11.22], [9.773, 7.464, 6.261], [3.448, 8.718, 5.217], [9.188, 4.302, 8.391], [5.026, 2.857, 16.333], [3.411, 1.947, 6.876], [8.269, 5.646, 12.433], [0.634, 7.739, 5.372], [1.699, 8.632, 13.198], [2.069, 1.305, 7.534], [4.742, 6.94, 14.906], [7.082, 0.705, 14.164], [9.355, 8.598, 11.873], [2.12, 6.867, 10.877], [7.414, 3.023, 10.047], [2.666, 6.396, 6.169], [0.243, 10.16, 8.759], [9.259, 8.737, 10.259], [2.855, 3.076, 10.075], [5.917, 9.026, 15.43], [9.349, 5.873, 6.189], [5.44, 9.476, 10.015], [4.618, 2.874, 13.142], [3.583, 7.278, 10.402], [8.902, 1.745, 8.257], [9.308, 4.374, 12.4], [9.834, 4.478, 6.902], [5.186, 4.221, 9.857], [2.265, 3.81, 11.396], [1.093, 3.092, 12.257], [1.863, 9.152, 7.057], [10.144, 7.732, 7.838], [6.03, 9.548, 5.347], [9.42, 3.087, 6.097], [0.948, 4.583, 7.051], [9.185, 1.55, 6.657], [3.348, 5.159, 8.234], [5.116, 7.825, 10.413], [7.209, 9.273, 7.683], [2.166, 7.961, 5.943], [9.34, 1.684, 12.864], [10.455, 8.593, 9.183], [6.775, 6.857, 16.392], [1.078, 0.036, 7.419], [4.611, 9.432, 7.526], [5.838, 8.989, 8.481], [5.655, 7.423, 8.869], [0.942, 1.835, 18.768], [8.725, 2.078, 17.205], [1.706, 4.338, 24.73], [9.369, 7.432, 15.24], [9.026, 6.218, 19.233], [4.144, 0.829, 24.78], [10.355, 8.956, 15.933], [8.301, 4.122, 20.544], [1.741, 2.591, 22.774], [5.951, 2.528, 19.127], [1.704, 0.838, 24.727], [6.957, 7.832, 24.731], [3.368, 2.704, 19.161], [5.582, 4.332, 23.257], [0.334, 4.335, 23.255], [8.25, 6.081, 24.355], [0.665, 4.248, 20.979], [7.131, 2.483, 20.721], [5.672, 9.698, 19.07], [2.062, 5.94, 20.627], [8.775, 3.726, 15.206], [4.147, 4.331, 24.781], [5.582, 0.83, 23.258], [9.395, 0.834, 24.783], [3.21, 0.752, 20.798], [1.743, 9.583, 22.773], [8.253, 8.199, 20.521], [9.398, 4.333, 24.78], [8.941, 9.074, 17.571], [0.573, 7.816, 20.923], [9.713, 2.586, 22.965], [0.803, 0.183, 16.8], [3.022, 9.437, 12.926], [8.248, 9.581, 24.356], [9.718, 9.586, 22.967], [4.465, 2.581, 22.967], [6.977, 9.759, 20.676], [3.177, 4.315, 20.98], [6.992, 6.083, 22.772], [9.716, 6.083, 22.962], [3.116, 8.112, 20.441], [4.66, 4.317, 19.367], [5.826, 7.837, 21.1], [8.372, 5.848, 15.667], [8.247, 2.583, 24.358], [4.467, 9.58, 22.965], [6.993, 9.577, 22.774], [6.957, 4.335, 24.728], [1.706, 7.832, 24.724], [4.496, 1.027, 19.131], [1.743, 6.08, 22.768], [9.733, 8.081, 19.219], [3.559, 6.028, 19.22], [4.467, 6.081, 22.965], [0.331, 0.836, 23.257], [5.726, 0.882, 21.16], [4.698, 4.111, 17.251], [5.859, 4.327, 21.11], [1.895, 9.695, 20.741], [2.012, 2.5, 20.714], [9.398, 7.831, 24.777], [0.706, 0.908, 21.246], [0.334, 7.832, 23.252], [5.585, 7.83, 23.258], [2.998, 6.08, 24.353], [2.997, 2.582, 24.356], [4.147, 7.83, 24.781], [7.43, 6.045, 20.586], [2.998, 9.579, 24.355], [6.99, 2.581, 22.775], [6.954, 0.832, 24.728], [4.763, 7.664, 19.327], [10.29, 5.337, 16.754], [2.703, 10.498, 18.463], [2.219, 5.859, 16.489], [1.23, 0.421, 18.213], [8.148, 0.817, 20.235], [8.048, 3.196, 16.42], [4.758, 1.379, 16.979], [1.139, 5.538, 18.764], [8.315, 9.684, 12.51], [5.286, 9.776, 13.013], [7.277, 0.106, 16.562], [3.03, 5.729, 14.408], [6.657, 2.631, 16.003], [4.508, 3.295, 14.768], [7.585, 5.716, 13.874], [0.992, 6.099, 17.322], [5.524, 7.653, 16.021], [4.67, 7.848, 17.271], [1.972, 7.098, 12.522], [0.669, 7.6, 17.524], [9.813, 3.92, 18.877], [0.516, 9.857, 19.157], [5.672, 7.72, 11.887], [6.078, 6.064, 19.176]]}, "structure_after_r2SCAN": {"cell_angstrom": [10.5, 10.5, 30.0], "elements": "O O O Si O Si Si Si O O O O O O Si O Si Si O O O O O O Si O Si O O Si Si Si O Si O O O Si Si O O O O O O O O Si O O O Si O Si O O O O O O Si O Si O Si O Si O Si O Si O O O O O O O Hf O O O O O O Hf Hf Hf O Hf O Hf O O Hf O O O O O O O O O O Hf O O Hf O O O O Hf O Hf Hf O O O O Hf O Hf O O Hf O O O Hf Hf O O Hf Hf Hf Hf O Hf Hf O O Hf O O O P O P O O O Nd Nd Nd O O O P P O O O Nd O O O", "tags": "101000111111111001111000110001010101111100111011101011100000001001110000112112112122122211111222121211211222112211112222212112211111212222212221111111111111111111111111", "positions_angstrom": [[4.357, 1.545, 12.649], [4.009, 0.845, 5.814], [9.2, 10.752, 14.762], [4.506, 9.771, 5.928], [3.148, 3.468, 6.281], [2.521, 4.906, 6.877], [3.998, 3.632, 8.955], [8.9, 2.978, 9.27], [0.339, 9.23, 12.264], [1.08, 7.795, 9.985], [3.507, 4.152, 12.402], [1.509, 8.959, 14.58], [1.761, 5.365, 10.83], [9.158, 7.157, 12.074], [10.046, 3.085, 11.935], [4.399, 2.02, 8.174], [7.486, 9.611, 6.12], [6.515, 4.095, 10.751], [7.987, 4.866, 17.066], [6.016, 3.595, 12.206], [10.07, 2.788, 10.344], [7.993, 0.663, 5.978], [10.472, 0.589, 6.363], [8.596, 8.468, 5.706], [8.466, 0.665, 13.364], [7.298, 5.488, 11.004], [9.773, 7.464, 6.261], [3.448, 8.718, 5.217], [9.188, 4.302, 8.391], [5.219, 3.263, 16.056], [3.411, 1.947, 6.876], [8.324, 5.78, 12.245], [0.634, 7.739, 5.372], [1.771, 8.874, 13.004], [2.069, 1.305, 7.534], [4.866, 7.395, 14.596], [6.983, 1.016, 13.83], [9.37, 8.729, 11.781], [2.103, 6.944, 10.885], [7.507, 3.019, 10.076], [2.666, 6.396, 6.169], [0.243, 10.16, 8.759], [9.184, 8.8, 10.17], [2.871, 3.152, 10.034], [6.075, 9.441, 15.121], [9.349, 5.873, 6.189], [5.438, 9.49, 10.009], [4.682, 3.031, 12.934], [3.571, 7.272, 10.361], [8.902, 1.745, 8.257], [9.367, 4.518, 12.227], [9.834, 4.478, 6.902], [5.278, 4.232, 9.717], [2.273, 3.918, 11.325], [1.149, 3.195, 12.234], [1.863, 9.152, 7.057], [10.144, 7.732, 7.838], [6.03, 9.548, 5.347], [9.42, 3.087, 6.097], [0.948, 4.583, 7.051], [9.185, 1.55, 6.657], [3.348, 5.159, 8.234], [5.098, 7.827, 10.402], [7.209, 9.273, 7.683], [2.166, 7.961, 5.943], [9.339, 1.845, 12.676], [10.429, 8.612, 9.168], [6.885, 7.264, 16.095], [1.078, 0.036, 7.419], [4.611, 9.432, 7.526], [5.838, 8.989, 8.481], [5.655, 7.423, 8.869], [1.069, 2.409, 18.391], [8.8, 2.499, 17.053], [1.884, 4.877, 24.34], [9.464, 7.863, 14.954], [9.217, 6.715, 18.896], [4.323, 1.368, 24.39], [10.397, 9.43, 15.679], [8.488, 4.611, 20.152], [1.919, 3.131, 22.384], [6.109, 3.052, 18.774], [1.883, 1.377, 24.337], [7.136, 8.372, 24.341], [3.552, 3.215, 18.8], [5.76, 4.872, 22.867], [0.512, 4.874, 22.865], [8.429, 6.62, 23.965], [0.834, 4.78, 20.58], [7.326, 2.989, 20.334], [5.905, 10.231, 18.641], [2.229, 6.468, 20.237], [9.037, 4.093, 15.025], [4.326, 4.87, 24.391], [5.76, 1.37, 22.868], [9.573, 1.373, 24.393], [3.378, 1.29, 20.474], [1.921, 10.122, 22.383], [8.428, 8.68, 20.229], [9.576, 4.872, 24.39], [8.991, 9.552, 17.321], [0.766, 8.339, 20.552], [9.892, 3.125, 22.575], [0.888, 0.719, 16.454], [3.098, 9.566, 12.525], [8.427, 10.12, 23.966], [9.897, 10.125, 22.577], [4.644, 3.12, 22.577], [7.171, 10.266, 20.294], [3.353, 4.846, 20.603], [7.17, 6.623, 22.381], [9.895, 6.623, 22.571], [3.294, 8.682, 20.04], [4.83, 4.842, 19.01], [5.982, 8.397, 20.725], [8.493, 6.264, 15.395], [8.426, 3.122, 23.968], [4.645, 10.119, 22.575], [7.172, 10.117, 22.384], [7.135, 4.874, 24.337], [1.885, 8.371, 24.334], [4.667, 1.531, 18.84], [1.921, 6.619, 22.378], [9.873, 8.592, 18.897], [3.741, 6.56, 18.865], [4.646, 6.62, 22.574], [0.509, 1.376, 22.867], [5.898, 1.387, 20.763], [4.844, 4.583, 16.863], [6.047, 4.864, 20.732], [2.05, 10.239, 20.341], [2.174, 3.037, 20.327], [9.577, 8.37, 24.387], [0.875, 1.45, 20.856], [0.512, 8.371, 22.862], [5.764, 8.37, 22.868], [3.176, 6.619, 23.963], [3.175, 3.122, 23.966], [4.325, 8.369, 24.391], [7.609, 6.533, 20.215], [3.177, 10.119, 23.965], [7.169, 3.121, 22.384], [7.132, 1.371, 24.337], [4.936, 8.195, 18.965], [10.404, 5.814, 16.46], [2.798, 11.062, 18.151], [2.294, 6.377, 16.027], [1.325, 0.974, 17.858], [8.337, 1.322, 19.908], [8.224, 3.611, 16.193], [4.983, 1.791, 16.705], [1.362, 5.979, 18.359], [8.317, 9.814, 12.413], [5.317, 9.949, 12.767], [7.294, 0.562, 16.298], [3.421, 5.853, 14.197], [6.841, 3.084, 15.681], [4.593, 3.555, 14.525], [7.617, 5.902, 13.68], [1.131, 6.586, 16.948], [5.657, 8.082, 15.707], [4.789, 8.325, 16.934], [2.012, 7.228, 12.538], [0.795, 8.076, 17.217], [10.008, 4.46, 18.511], [0.614, 10.406, 18.8], [5.666, 7.737, 11.865], [6.26, 6.591, 18.81]]}, "notes_on_the_results": {"known_limit": "Where our DFT code holds a lanthanide's 4f shell in the core, it uses pslibrary's PAW files with an added f projector. That projector was set by agreement with VASP, so a repeat in VASP isn't wholly independent. "}, "run_times": ["melt and quench of 2 cells with the learned potential PET-MAD, 64 runs (168 atoms): 2,090 to 5,038 s each on 4 vCPUs (AMD EPYC, Intel Xeon).", "r²SCAN relaxation in our DFT code, 128 runs (168 atoms): 156 to 801 s each on 16 vCPUs (AMD EPYC, Intel Xeon).", "HSE06 single point in our DFT code, 4 runs (168 atoms): 459 to 855 s each on 16 vCPUs (AMD EPYC, Intel Xeon)."]}